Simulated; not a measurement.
{"formula": "LiYMo3O8", "space_group": "P3m1", "property": "lattice thermal conductivity", "of": {"temperature_K": 600}, "method": {"name": "the phonons' Boltzmann equation with three-phonon, four-phonon and isotope scattering but none by spins, and wave-like tunnelling between branches, on forces from r²SCAN+U", "program": "Our DFT code, phono3py 4.13 and FourPhonon 1.3, with our own scripts for the force constants", "known_error": "Our test against measurement left out runs that failed such a check."}, "notes": ["The crystal is taken as perfectly ordered, and any mixing of its elements on one kind of site, as in a solid solution, would usually lower the conductivity, and greatly if their masses differ widely.", "Wavevectors q are in the reciprocal axes of the conventional cell.", "The remaining notes are on the crystal's structure and ground state.", "In r²SCAN+U, our DFT code puts Mo₂O₃, of which our lists have no measured sample, 0.2 eV per Mo below a mixture of Mo and MoO₂, with the metal at its fitted energy. VASP, whose U acts on other orbitals, puts it 0.1 eV above. So the energy of a reaction in which trivalent Mo changes its valence is unsure by a few tenths of an eV per Mo, which can bear on the energy above the hull.", "The gap in r²SCAN+U may be too narrow, but a U on Mo or W can also open a gap in a crystal that is really a metal.", "r²SCAN+U can choose the wrong magnetic order, or give one to a crystal that really has none."], "caution": "Some of these results are doubtful; see the notes after them.", "structure": {"cell": {"a": 6.094, "c": 4.976}, "sites": [["Li", "1a", 0, 0, 0], ["Y", "1b", "1/3", "2/3", 0.0587], ["Mo", "3d", 0.829, 0.171, 0.563], ["O", "1a", 0, 0, 0.3525], ["O", "1c", "2/3", "1/3", 0.7939], ["O", "3d", 0.1529, 0.8471, 0.7958], ["O", "3d", 0.5035, 0.4965, 0.3552]], "relaxed_in": "r²SCAN+U (U = 2.7 eV on Mo)", "starting_structure": "a calculated one from the Materials Project"}, "values": {"conductivity_W_per_m_K": null}, "ground_state": {"method": "r²SCAN+U", "program": "our DFT code", "energy_above_hull_meV_per_atom": 83, "magnetic_order": "antiferromagnetic", "kind_of_order_is_decided_in_this_method": false}, "notes_on_the_results": {"notes": ["The conductivity isn't settled, since the fitted force constants miss the cubic forces by 50.3%, where the limit is 25%. That is a failure of the fit, which in a magnet or a metal can come of the electrons changing their state as the atoms move.", "In displacements as large as thermal motion's at 600 K the cubic forces are 30.8% of the harmonic ones, and we trust force constants of the lattice at rest only up to 30%. Its phonons' widths are on average 6.7% of their frequencies. The solution itself came to 1.54 W/(m K), as a mean over directions. That and the figures below may be far off, and count as no values. In our tests, crystals that were too anharmonic mostly came out at 0.4 to 0.9 times their measured conductivities, but CuI at 4 times. The force constants were fitted to the forces in 54 randomly displaced supercells, with Born charges found by perturbation theory in our DFT code with PBEsol+U, on the crystal as relaxed in that, with a U of 4.38 eV on Mo.", "By direction, the solution came to 1.68 W/(m K) in the plane of a and b, and 1.27 along c.", "The forces are those of the antiferromagnetic state that was calculated, at 0 K. Its spins or orbitals then have less symmetry than the crystal, so the fit averages the force constants over their domains, and misses the harmonic forces by 1.8%. Heat that the spins carry is left out, and so is their scattering of phonons. That scattering would lower the lattice's part, above all where the spins are disordered. In our test at 300 K, MnF₂, MnO and MnTe, and NiO and Fe₂O₃ with a U, came out at 0.7 to 1.4 times their measured conductivities, but Cr₂O₃ at 3.4 times.", "The heat capacity is 3.12 MJ/(m³ K). In displacements as large as classical thermal motion's, the cubic forces are 31% of the harmonic ones. The strongest bonds set that figure, which says little of a loosely held atom. Over all the modes, most of which carry little heat, the phonons' widths are on average 6.7% of their frequencies. Four-phonon collisions make 8% of the scattering of those that carry the heat.", "Half of the heat is carried by phonons below 63 cm⁻¹, and nine tenths below 194, in a spectrum that reaches 811 and whose widest gap runs from 692 to 778. Half is carried by free paths of over 4.6 nm, in modes that hold 0.94% of the heat capacity. Half is carried by phonons that are faster than 2.8 km/s, and half by those that live longer than 1.5 ps. These medians follow whichever modes still carry the heat, so more scattering can raise them.", "By frequency, in steps of 50 cm⁻¹ from zero, the shares of the heat are 38, 33, 12, 7, 3, 1, 0 and 0%, with 5% above 400. By branch, counted from the lowest at each wavevector, the first 6 carry 24, 28, 21, 5, 2 and 2%, and the other 33 together 17%.", "These are the 8 modes with the largest shares of the heat on this mesh of 729 wavevectors, each with its number of equivalent wavevectors, its frequency, speed and lifetime, and their joint share: branch 1 at q = (1/9, 0, 0), ×6, 19 cm⁻¹, 4.3 km/s, 8.4 ps, 6.0%; branch 3 at q = (1/9, 0, 0), ×6, 46 cm⁻¹, 5.8 km/s, 3.4 ps, 4.5%; branch 3 at q = (0, 0, 1/9), ×2, 42 cm⁻¹, 5.6 km/s, 8.9 ps, 4.4%; branch 3 at q = (1/9, 0, 1/9), ×6, 63 cm⁻¹, 5.6 km/s, 2.2 ps, 2.5%; branch 3 at q = (0, 1/9, 1/9), ×6, 64 cm⁻¹, 5.5 km/s, 1.9 ps, 2.1%; branch 1 at q = (1/9, 0, 1/9), ×6, 26 cm⁻¹, 2.9 km/s, 5.9 ps, 1.8%; branch 2 at q = (0, 0, 1/9), ×2, 25 cm⁻¹, 3.1 km/s, 11 ps, 1.7%; branch 1 at q = (0, 0, 1/9), ×2, 25 cm⁻¹, 3.1 km/s, 11 ps, 1.7%. The modes nearest Γ also stand for the longer waves that the mesh misses, so their shares, and those of the lowest frequencies, depend on the mesh.", "It would be 6% higher without four-phonon scattering, the same with one isotope of each element, and the same by relaxation times. Tunnelling between modes gives 39% of it, or 0.60 W/(m K), which is left out of the shares of the heat above. Our own correction for the longest sound waves, which phono3py's mesh samples poorly, gives 8% of the conductivity. In grains of 100 nm, whose walls scatter every phonon, it is 1.44 W/(m K), or 94% as much. That includes 0.60 W/(m K) of tunnelling, which was calculated again with the walls' scattering added to the modes' widths. Of the heat in those grains, tunnelling aside, half is carried below 71 cm⁻¹ and nine tenths below 203, and the lowest three branches carry 71%. With tunnelling, the conductivity within such a grain is 1.60 W/(m K) along a, 1.60 along b and 1.14 along c. Tunnelling isn't calculated again for the mean values without four-phonon scattering and with one isotope of each element, but is held at 0.60 W/(m K).", "By the fitted force constants, the lowest optical mode at Γ is 101 cm⁻¹, moving the atoms mostly perpendicular to c, with 93% of its kinetic energy on Mo; and the lowest mode of the waves that double the cell, at M, is 66 cm⁻¹, moving the atoms mostly perpendicular to c, with 60% of its kinetic energy on Mo, 20% on Y and 18% on O. A mode can be low because its atoms are heavy, so these shares needn't show which atom is held most loosely.", "At 600 K its phonons are strongly damped. Heat then also shifts their frequencies, which is left out, and can change the value by a third or more.", "A separate calculation of its harmonic spectrum, by frozen waves, found no imaginary mode at its own wavevectors.", "The remaining notes are on the crystal's structure and ground state.", "Started from a learned potential's guess instead, DFT relaxes the crystal into another form, with space group P3m1 and 11.54 Å³ per atom, which is 3 meV per atom lower.", "In its magnetic order, a distortion strains the crystal by up to 0.9% and shifts atoms by up to 0.06 Å, which is averaged out in the structure that is given.", "A U works against bonds between atoms of Mo or W, and favours moments in their place. In this crystal, atoms of Mo or W have moments, and their polyhedra share edges or faces. Not all such neighbours really bond. But if these do, their moments, their couplings and the gap may be false, and a form with shorter bonds may be more stable. An oxide may also seem much more stable than it is: of 36 with such moments, the U lowered the energy above the hull in 28, and by over 100 meV per atom in 11."]}, "run_times": {"this_property": ["Drawing of randomly displaced supercells: 2 s on 4 vCPUs (AMD EPYC).", "Our DFT code, r²SCAN+U single point, 58 runs (spin-polarised): from 85 s (78 atoms, 12 k-points) to 13 min (130 atoms, 6 k-points) on 16 vCPUs (AMD EPYC), summing to 3.3 h.", "Our DFT code, PBEsol+U single point, 3 runs (26 atoms, spin-polarised): from 11 s (32 k-points) to 28 s (120 k-points) on 16 vCPUs (AMD EPYC), summing to 50 s.", "Our DFT code, PBEsol+U search for the lowest filling of the orbitals (26 atoms, 8 k-points, spin-polarised, light settings): 88 s on 4 vCPUs (AMD EPYC).", "Our DFT code, PBEsol+U relaxation (26 atoms, 32 k-points, spin-polarised, 8 steps): 32 s on 16 vCPUs (AMD EPYC).", "Our DFT code, PBEsol+U single point with band energies, 2 runs (26 atoms, 120 k-points, spin-polarised): 30 s (bands at 7 k-points) and 70 s (bands at 108 k-points) on 16 vCPUs (AMD EPYC).", "Our DFT code, PBEsol+U DFPT permittivity and Born charges with their ground state (26 atoms, 80 k-points, further k-points of its own for the field's response, spin-polarised): 2.5 min on 16 vCPUs (AMD EPYC).", "phono3py and FourPhonon, phonon Boltzmann transport with three-phonon scattering and randomly sampled four-phonon processes, after a fit of force constants to given forces (13 atoms, 729 three-phonon q-points): 4.3 min on 16 vCPUs (AMD EPYC).", "Together these used 56 vCPU-hours."]}}